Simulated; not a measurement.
{"material": "amorphous Si₀.₇Ta₀.₃O₂.₁₅ on GaN", "family": "amorphous insulators on GaN and silicon carbide", "design": {"channel": "GaN", "host": "Si", "guest": "Ta", "share": 0.3, "nitrogen": 0}, "what": "one periodic stack of amorphous Si₀.₇Ta₀.₃O₂.₁₅ and GaN(0001), with two interfaces", "formula": "Ga120Ta12H18N120O95Si28", "method": "Quenched from the melt with the learned potential PET-MAD, and partly relaxed in r²SCAN with the channel's inner planes held. The barriers use this stack's line-up, HSE06 edges for the channel, and dielectric-dependent PBE0 edges for the vibrating glass. The channel is two mirrored halves, whose backs are capped with hydrogen and face each other across a gap.", "check_against_measurements": {"summary": "Barriers for holes were compared with 18 photoemission values from three groups, mostly of simple oxides on GaN. A change of insulator within one group's values was 0.63 eV off, against 1.03 eV for predicting no change, but among the metal oxides alone it was hardly better than predicting no change. Barriers for electrons failed the same check (1.6 eV off, no better than no change), and oxynitrides, the interface's own dipole and the other properties are unchecked.", "properties": {"barrier for holes": {"bar": "missed, with an error in a change of 0.63 eV, where 0.5 was allowed and predicting no change gives 1.03", "least_change_taken_as_resolved": "0.65 eV"}}, "failed": {"barrier for electrons": "an error in a change of 1.63 eV, against a bar of 0.50 and 1.60 for predicting no change"}}, "known_limit": "Against 12 measured cases on GaN and SiC, ten of this method's conduction edges were within about 0.8 eV, as often high as low. MgO's was about 3 eV too low, and that of an oxide of Al and Ti 1.5 eV too high. So a change in the barrier for electrons between insulators was no better than predicting none.", "caveats": ["By our own rule, a cell is partly crystallised if its cations' strongest Bragg peak is over half a perfect crystal's. Glassy ones have 0.15 to 0.4 of it, and some lie between.", "The hybrid's gaps of these glasses can miss those of real films by about 2 eV either way. Silica's is 9.9 eV against a measured 8.9 (Afanas'ev and Stesmans, 2000), and MgO's barriers on GaN are 2.3 eV for holes and 0.1 for electrons, against a measured 1.2 and 2.8 (Supardan and colleagues, 2019)."], "against_photoemission": "This very pair wasn't compared. In the check's SiO₂ on GaN, the barrier for holes is within 0.1 eV of the median of 2 series of measurements (whose values span 1.2 eV). This design may miss by another amount.", "quench_ps": 13.8, "partly_crystallised": false, "strongest_bragg_peak_of_the_cations": 0.215, "barriers_ev": {"electrons": 2.989, "holes": 1.888}, "r2scan_gap_at_one_k_point_ev": 2.163, "largest_force_left_ev_angstrom": 0.105, "structure_from_learned_potential": {"lattice_angstrom": [[9.567, 5.524, 0.0], [-9.567, 5.524, 0.0], [0.0, 0.0, 49.461]], "sites_fractional": [["Ga", 0.0035, 0.5047, 0.5676], ["Ga", 0.1675, 0.8322, 0.5702], ["Ga", 0.9971, 0.0027, 0.5682], ["Ga", 0.1739, 0.3409, 0.5677], ["Ga", 0.3373, 0.6701, 0.5663], ["Ga", 0.3333, 0.171, 0.57], ["Ga", 0.507, 0.5067, 0.5676], ["Ga", 0.6631, 0.8279, 0.5631], ["Ga", 0.5013, 0.0035, 0.5654], ["Ga", 0.6732, 0.3373, 0.5648], ["Ga", 0.8334, 0.6677, 0.5663], ["Ga", 0.8362, 0.1719, 0.5677], ["N", 0.1688, 0.6692, 0.5542], ["N", 0.3308, 0.0033, 0.5563], ["N", 0.1669, 0.1691, 0.5554], ["N", 0.3403, 0.5056, 0.5539], ["N", 0.4982, 0.8364, 0.5522], ["N", 0.5016, 0.3337, 0.5552], ["N", 0.6695, 0.6653, 0.5519], ["N", 0.8303, 0.0016, 0.5542], ["N", 0.6698, 0.1677, 0.5534], ["N", 0.8406, 0.5057, 0.5532], ["N", 0.0032, 0.8373, 0.5561], ["N", 0.0045, 0.3378, 0.5551], ["Ga", 0.1667, 0.6672, 0.515], ["Ga", 0.3319, 0.0003, 0.5158], ["Ga", 0.167, 0.167, 0.5156], ["Ga", 0.3346, 0.501, 0.5148], ["Ga", 0.4989, 0.8333, 0.5137], ["Ga", 0.4994, 0.3329, 0.5153], ["Ga", 0.6666, 0.6654, 0.5136], ["Ga", 0.8335, 0.0009, 0.5147], ["Ga", 0.6675, 0.1664, 0.5143], ["Ga", 0.8351, 0.5013, 0.5143], ["Ga", 0.001, 0.834, 0.5158], ["Ga", 0.0009, 0.3343, 0.5152], ["N", 0.0, 0.5, 0.5018], ["N", 0.1667, 0.8333, 0.5018], ["N", 0.0, 0.0, 0.5018], ["N", 0.1667, 0.3333, 0.5018], ["N", 0.3333, 0.6667, 0.5018], ["N", 0.3333, 0.1667, 0.5018], ["N", 0.5, 0.5, 0.5018], ["N", 0.6667, 0.8333, 0.5018], ["N", 0.5, 0.0, 0.5018], ["N", 0.6667, 0.3333, 0.5018], ["N", 0.8333, 0.6667, 0.5018], ["N", 0.8333, 0.1667, 0.5018], ["Ga", 0.0, 0.5, 0.4623], ["Ga", 0.1667, 0.8333, 0.4623], ["Ga", 0.0, 0.0, 0.4623], ["Ga", 0.1667, 0.3333, 0.4623], ["Ga", 0.3333, 0.6667, 0.4623], ["Ga", 0.3333, 0.1667, 0.4623], ["Ga", 0.5, 0.5, 0.4623], ["Ga", 0.6667, 0.8333, 0.4623], ["Ga", 0.5, 0.0, 0.4623], ["Ga", 0.6667, 0.3333, 0.4623], ["Ga", 0.8333, 0.6667, 0.4623], ["Ga", 0.8333, 0.1667, 0.4623], ["N", 0.1667, 0.6667, 0.4493], ["N", 0.3333, 1.0, 0.4493], ["N", 0.1667, 0.1667, 0.4493], ["N", 0.3333, 0.5, 0.4493], ["N", 0.5, 0.8333, 0.4493], ["N", 0.5, 0.3333, 0.4493], ["N", 0.6667, 0.6667, 0.4493], ["N", 0.8333, 1.0, 0.4493], ["N", 0.6667, 0.1667, 0.4493], ["N", 0.8333, 0.5, 0.4493], ["N", 0.0, 0.8333, 0.4493], ["N", 1.0, 0.3333, 0.4493], ["Ga", 0.1667, 0.6667, 0.4097], ["Ga", 0.3333, 1.0, 0.4097], ["Ga", 0.1667, 0.1667, 0.4097], ["Ga", 0.3333, 0.5, 0.4097], ["Ga", 0.5, 0.8333, 0.4097], ["Ga", 0.5, 0.3333, 0.4097], ["Ga", 0.6667, 0.6667, 0.4097], ["Ga", 0.8333, 1.0, 0.4097], ["Ga", 0.6667, 0.1667, 0.4097], ["Ga", 0.8333, 0.5, 0.4097], ["Ga", 0.0, 0.8333, 0.4097], ["Ga", 1.0, 0.3333, 0.4097], ["N", 0.0, 0.5, 0.3968], ["N", 0.1667, 0.8333, 0.3968], ["N", 0.0, 0.0, 0.3968], ["N", 0.1667, 0.3333, 0.3968], ["N", 0.3333, 0.6667, 0.3968], ["N", 0.3333, 0.1667, 0.3968], ["N", 0.5, 0.5, 0.3968], ["N", 0.6667, 0.8333, 0.3968], ["N", 0.5, 0.0, 0.3968], ["N", 0.6667, 0.3333, 0.3968], ["N", 0.8333, 0.6667, 0.3968], ["N", 0.8333, 0.1667, 0.3968], ["Ga", 0.0, 0.5, 0.3572], ["Ga", 0.1667, 0.8333, 0.3572], ["Ga", 0.0, 0.0, 0.3572], ["Ga", 0.1667, 0.3333, 0.3572], ["Ga", 0.3333, 0.6667, 0.3572], ["Ga", 0.3333, 0.1667, 0.3572], ["Ga", 0.5, 0.5, 0.3572], ["Ga", 0.6667, 0.8333, 0.3572], ["Ga", 0.5, 0.0, 0.3572], ["Ga", 0.6667, 0.3333, 0.3572], ["Ga", 0.8333, 0.6667, 0.3572], ["Ga", 0.8333, 0.1667, 0.3572], ["N", 0.1667, 0.6667, 0.3443], ["N", 0.3333, 1.0, 0.3443], ["N", 0.1667, 0.1667, 0.3443], ["N", 0.3333, 0.5, 0.3443], ["N", 0.5, 0.8333, 0.3443], ["N", 0.5, 0.3333, 0.3443], ["N", 0.6667, 0.6667, 0.3443], ["N", 0.8333, 1.0, 0.3443], ["N", 0.6667, 0.1667, 0.3443], ["N", 0.8333, 0.5, 0.3443], ["N", 0.0, 0.8333, 0.3443], ["N", 1.0, 0.3333, 0.3443], ["H", 0.3333, 1.0, 0.3237], ["H", 0.1667, 0.1667, 0.3237], ["H", 0.3333, 0.5, 0.3237], ["H", 0.5, 0.8333, 0.3237], ["H", 0.6667, 0.6667, 0.3237], ["H", 0.6667, 0.1667, 0.3237], ["H", 0.8333, 0.5, 0.3237], ["H", 0.0, 0.8333, 0.3237], ["H", 1.0, 0.3333, 0.3237], ["Ga", 0.001, 0.5099, 0.0024], ["Ga", 0.1606, 0.8347, 0.0004], ["Ga", 0.9992, 0.9978, 0.9979], ["Ga", 0.1695, 0.3355, 0.0057], ["Ga", 0.334, 0.6712, 0.001], ["Ga", 0.3422, 0.1676, 0.9981], ["Ga", 0.4977, 0.5073, 0.9981], ["Ga", 0.6628, 0.8303, 0.0003], ["Ga", 0.4951, 0.9955, 0.9981], ["Ga", 0.6619, 0.3391, 0.0014], ["Ga", 0.8325, 0.6699, 0.0006], ["Ga", 0.8288, 0.1719, 0.0006], ["N", 0.1666, 0.6714, 0.0141], ["N", 0.331, 0.9973, 0.0126], ["N", 0.1698, 0.1671, 0.0108], ["N", 0.3304, 0.5032, 0.014], ["N", 0.4988, 0.8332, 0.0143], ["N", 0.4962, 0.3403, 0.0129], ["N", 0.6645, 0.6658, 0.0134], ["N", 0.8345, 0.0064, 0.0108], ["N", 0.6624, 0.1682, 0.0118], ["N", 0.833, 0.5031, 0.0146], ["N", 0.9986, 0.8375, 0.0145], ["N", 0.9994, 0.3359, 0.0114], ["Ga", 0.1674, 0.6684, 0.053], ["Ga", 0.3333, 0.9991, 0.0519], ["Ga", 0.1674, 0.1643, 0.0521], ["Ga", 0.3354, 0.5023, 0.0533], ["Ga", 0.5, 0.8336, 0.0527], ["Ga", 0.499, 0.3348, 0.0521], ["Ga", 0.6663, 0.666, 0.0523], ["Ga", 0.8336, 0.9998, 0.0517], ["Ga", 0.6649, 0.1661, 0.0522], ["Ga", 0.8329, 0.5012, 0.0532], ["Ga", 0.9999, 0.8333, 0.0528], ["Ga", 0.9989, 0.3337, 0.0532], ["N", 0.0, 0.5, 0.0655], ["N", 0.1667, 0.8333, 0.0655], ["N", 0.0, 0.0, 0.0655], ["N", 0.1667, 0.3333, 0.0655], ["N", 0.3333, 0.6667, 0.0655], ["N", 0.3333, 0.1667, 0.0655], ["N", 0.5, 0.5, 0.0655], ["N", 0.6667, 0.8333, 0.0655], ["N", 0.5, 0.0, 0.0655], ["N", 0.6667, 0.3333, 0.0655], ["N", 0.8333, 0.6667, 0.0655], ["N", 0.8333, 0.1667, 0.0655], ["Ga", 0.0, 0.5, 0.105], ["Ga", 0.1667, 0.8333, 0.105], ["Ga", 0.0, 0.0, 0.105], ["Ga", 0.1667, 0.3333, 0.105], ["Ga", 0.3333, 0.6667, 0.105], ["Ga", 0.3333, 0.1667, 0.105], ["Ga", 0.5, 0.5, 0.105], ["Ga", 0.6667, 0.8333, 0.105], ["Ga", 0.5, 0.0, 0.105], ["Ga", 0.6667, 0.3333, 0.105], ["Ga", 0.8333, 0.6667, 0.105], ["Ga", 0.8333, 0.1667, 0.105], ["N", 0.1667, 0.6667, 0.118], ["N", 0.3333, 1.0, 0.118], ["N", 0.1667, 0.1667, 0.118], ["N", 0.3333, 0.5, 0.118], ["N", 0.5, 0.8333, 0.118], ["N", 0.5, 0.3333, 0.118], ["N", 0.6667, 0.6667, 0.118], ["N", 0.8333, 1.0, 0.118], ["N", 0.6667, 0.1667, 0.118], ["N", 0.8333, 0.5, 0.118], ["N", 0.0, 0.8333, 0.118], ["N", 1.0, 0.3333, 0.118], ["Ga", 0.1667, 0.6667, 0.1575], ["Ga", 0.3333, 1.0, 0.1575], ["Ga", 0.1667, 0.1667, 0.1575], ["Ga", 0.3333, 0.5, 0.1575], ["Ga", 0.5, 0.8333, 0.1575], ["Ga", 0.5, 0.3333, 0.1575], ["Ga", 0.6667, 0.6667, 0.1575], ["Ga", 0.8333, 1.0, 0.1575], ["Ga", 0.6667, 0.1667, 0.1575], ["Ga", 0.8333, 0.5, 0.1575], ["Ga", 0.0, 0.8333, 0.1575], ["Ga", 1.0, 0.3333, 0.1575], ["N", 0.0, 0.5, 0.1705], ["N", 0.1667, 0.8333, 0.1705], ["N", 0.0, 0.0, 0.1705], ["N", 0.1667, 0.3333, 0.1705], ["N", 0.3333, 0.6667, 0.1705], ["N", 0.3333, 0.1667, 0.1705], ["N", 0.5, 0.5, 0.1705], ["N", 0.6667, 0.8333, 0.1705], ["N", 0.5, 0.0, 0.1705], ["N", 0.6667, 0.3333, 0.1705], ["N", 0.8333, 0.6667, 0.1705], ["N", 0.8333, 0.1667, 0.1705], ["Ga", 0.0, 0.5, 0.21], ["Ga", 0.1667, 0.8333, 0.21], ["Ga", 0.0, 0.0, 0.21], ["Ga", 0.1667, 0.3333, 0.21], ["Ga", 0.3333, 0.6667, 0.21], ["Ga", 0.3333, 0.1667, 0.21], ["Ga", 0.5, 0.5, 0.21], ["Ga", 0.6667, 0.8333, 0.21], ["Ga", 0.5, 0.0, 0.21], ["Ga", 0.6667, 0.3333, 0.21], ["Ga", 0.8333, 0.6667, 0.21], ["Ga", 0.8333, 0.1667, 0.21], ["N", 0.1667, 0.6667, 0.223], ["N", 0.3333, 1.0, 0.223], ["N", 0.1667, 0.1667, 0.223], ["N", 0.3333, 0.5, 0.223], ["N", 0.5, 0.8333, 0.223], ["N", 0.5, 0.3333, 0.223], ["N", 0.6667, 0.6667, 0.223], ["N", 0.8333, 1.0, 0.223], ["N", 0.6667, 0.1667, 0.223], ["N", 0.8333, 0.5, 0.223], ["N", 0.0, 0.8333, 0.223], ["N", 1.0, 0.3333, 0.223], ["H", 0.3333, 1.0, 0.2436], ["H", 0.1667, 0.1667, 0.2436], ["H", 0.3333, 0.5, 0.2436], ["H", 0.5, 0.8333, 0.2436], ["H", 0.6667, 0.6667, 0.2436], ["H", 0.6667, 0.1667, 0.2436], ["H", 0.8333, 0.5, 0.2436], ["H", 0.0, 0.8333, 0.2436], ["H", 1.0, 0.3333, 0.2436], ["O", 0.3263, 0.6877, 0.6044], ["O", 0.4765, 0.9004, 0.8332], ["Si", 0.7082, 0.5011, 0.9078], ["Ta", 0.776, 0.433, 0.7924], ["O", 0.099, 0.3704, 0.8746], ["O", 0.9567, 0.8103, 0.6873], ["O", 0.6822, 0.2018, 0.6465], ["O", 0.9621, 0.1167, 0.6513], ["Ta", 0.4774, 0.5518, 0.7125], ["O", 0.1365, 0.5406, 0.9159], ["O", 0.4139, 0.2056, 0.7252], ["O", 0.013, 0.6195, 0.8832], ["O", 0.4781, 0.6888, 0.7368], ["O", 0.2103, 0.9102, 0.7122], ["O", 0.9977, 0.2577, 0.6967], ["O", 0.7338, 0.3427, 0.5991], ["O", 0.5069, 0.6949, 0.8451], ["O", 0.7264, 0.9637, 0.63], ["O", 0.3214, 0.7743, 0.6978], ["O", 0.9635, 0.5802, 0.7936], ["Si", 0.4824, 0.5038, 0.9341], ["O", 0.4282, 0.9839, 0.8793], ["Si", 0.2723, 0.2142, 0.7215], ["O", 0.4098, 0.3312, 0.7883], ["Si", 0.7578, 0.1675, 0.9284], ["O", 0.5379, 0.8299, 0.79], ["O", 0.5036, 0.4224, 0.6505], ["O", 0.0313, 0.5194, 0.6067], ["O", 0.6772, 0.8857, 0.8802], ["O", 0.3905, 0.3351, 0.9331], ["O", 0.3097, 0.077, 0.9114], ["O", 0.8565, 0.7028, 0.9649], ["Ta", 0.5889, 0.2093, 0.7318], ["Ta", 0.4649, 0.2135, 0.9291], ["O", 0.2625, 0.8264, 0.9181], ["O", 0.4481, 0.533, 0.9643], ["O", 0.9909, 0.5318, 0.9644], ["O", 0.8947, 0.117, 0.8592], ["O", 0.1262, 0.6062, 0.8354], ["O", 0.9837, 0.8104, 0.9176], ["O", 0.3502, 0.07, 0.7781], ["O", 0.5897, 0.7542, 0.5967], ["O", 0.1587, 0.8926, 0.8744], ["O", 0.4525, 0.0266, 0.6778], ["Si", 0.5591, 0.8232, 0.823], ["Si", 0.3351, 0.6971, 0.6714], ["O", 0.3252, 0.1925, 0.6081], ["O", 0.4811, 0.0087, 0.729], ["Si", 0.8462, 0.169, 0.7122], ["O", 0.0193, 0.9807, 0.9619], ["O", 0.6345, 0.2715, 0.6952], ["Si", 0.1767, 0.6631, 0.6179], ["O", 0.795, 0.2756, 0.8059], ["O", 0.764, 0.8584, 0.7032], ["Si", 0.6205, 0.1439, 0.6762], ["Ta", 0.4947, 0.723, 0.8851], ["O", 0.3165, 0.6959, 0.8773], ["Si", 0.284, 0.9391, 0.895], ["O", 0.4184, 0.1593, 0.966], ["O", 0.2901, 0.664, 0.965], ["Si", 0.9878, 0.8304, 0.9498], ["O", 0.6572, 0.6015, 0.6979], ["Si", 0.7523, 0.2924, 0.8366], ["O", 0.9607, 0.714, 0.8385], ["O", 0.7833, 0.2429, 0.7314], ["O", 0.2252, 0.3782, 0.6035], ["O", 0.4941, 0.5975, 0.7839], ["Si", 0.8877, 0.0708, 0.6223], ["Si", 0.5593, 0.7404, 0.7664], ["O", 0.6116, 0.1639, 0.926], ["Si", 0.8312, 0.9107, 0.7336], ["O", 0.743, 0.7209, 0.6532], ["O", 0.3182, 0.3683, 0.7104], ["Si", 0.2867, 0.179, 0.779], ["O", 0.7399, 0.0206, 0.9367], ["O", 0.1609, 0.7926, 0.607], ["Ta", 0.1706, 0.673, 0.9411], ["Si", 0.0476, 0.27, 0.665], ["O", 0.722, 0.0904, 0.6893], ["Si", 0.5887, 0.8905, 0.9463], ["O", 0.9643, 0.0103, 0.6041], ["O", 0.5096, 0.4854, 0.6049], ["O", 0.6281, 0.1567, 0.8501], ["O", 0.7706, 0.6125, 0.8838], ["O", 0.7144, 0.4138, 0.8292], ["O", 0.2026, 0.6498, 0.6504], ["Si", 0.0728, 0.926, 0.7087], ["O", 0.4703, 0.8051, 0.654], ["O", 0.5125, 0.9888, 0.6023], ["Ta", 0.9575, 0.764, 0.8762], ["O", 0.7278, 0.9137, 0.8278], ["O", 0.8321, 0.4768, 0.9215], ["Si", 0.8358, 0.4233, 0.9512], ["O", 0.3818, 0.591, 0.6838], ["O", 0.1501, 0.0947, 0.7022], ["O", 0.9733, 0.899, 0.7353], ["O", 0.6517, 0.316, 0.7637], ["O", 0.7872, 0.637, 0.602], ["O", 0.8813, 0.3507, 0.8576], ["Ta", 0.1298, 0.5579, 0.8728], ["Si", 0.5276, 0.4772, 0.7757], ["Ta", 0.8381, 0.3546, 0.6293], ["O", 0.5028, 0.809, 0.9196], ["O", 0.6942, 0.3918, 0.9662], ["O", 0.9852, 0.3622, 0.6515], ["O", 0.8736, 0.1968, 0.6059], ["O", 0.7239, 0.82, 0.7575], ["O", 0.2093, 0.319, 0.6569], ["Si", 0.9341, 0.2577, 0.8744], ["O", 0.6833, 0.5355, 0.7874], ["Si", 0.4729, 0.0249, 0.8484], ["O", 0.1239, 0.8113, 0.9626], ["Ta", 0.5411, 0.8569, 0.6192], ["O", 0.6482, 0.5621, 0.9309], ["Si", 0.7998, 0.9496, 0.8575], ["Ta", 0.6783, 0.5553, 0.6323], ["Ta", 0.3368, 0.3427, 0.627], ["O", 0.9022, 0.891, 0.8643], ["O", 0.4503, 0.5616, 0.9054], ["O", 0.1756, 0.8302, 0.8054], ["O", 0.181, 0.0886, 0.804], ["Si", 0.3644, 0.9332, 0.7045], ["O", 0.2099, 0.1912, 0.7523], ["O", 0.5064, 0.9521, 0.9635], ["Si", 0.7856, 0.7485, 0.6851], ["O", 0.3652, 0.0565, 0.8324], ["O", 0.8651, 0.2308, 0.9038], ["O", 0.5811, 0.3484, 0.9007], ["Si", 0.0574, 0.6841, 0.8186], ["O", 0.7948, 0.4866, 0.6453], ["O", 0.5295, 0.4776, 0.7431], ["O", 0.6367, 0.803, 0.9647], ["O", 0.8396, 0.2736, 0.9547], ["Si", 0.2633, 0.9972, 0.8065], ["O", 0.8661, 0.0695, 0.7338]]}, "structure_after_r2scan": {"lattice_angstrom": [[9.567, 5.524, 0.0], [-9.567, 5.524, 0.0], [0.0, 0.0, 49.461]], "sites_fractional": [["Ga", 0.0022, 0.5, 0.5681], ["Ga", 0.1658, 0.8267, 0.5709], ["Ga", 0.9958, 0.9986, 0.568], ["Ga", 0.1728, 0.3367, 0.5678], ["Ga", 0.3355, 0.6664, 0.5661], ["Ga", 0.3315, 0.1662, 0.5697], ["Ga", 0.5052, 0.5034, 0.5682], ["Ga", 0.662, 0.8247, 0.563], ["Ga", 0.5003, 0.9993, 0.5659], ["Ga", 0.6718, 0.3333, 0.5657], ["Ga", 0.8314, 0.6631, 0.5667], ["Ga", 0.8351, 0.1676, 0.5678], ["N", 0.1668, 0.6649, 0.5543], ["N", 0.3295, 0.9982, 0.5565], ["N", 0.1656, 0.1652, 0.5553], ["N", 0.339, 0.5022, 0.5541], ["N", 0.4969, 0.8329, 0.5522], ["N", 0.5008, 0.3306, 0.5554], ["N", 0.6683, 0.6616, 0.5521], ["N", 0.8292, 0.9985, 0.5541], ["N", 0.6687, 0.1643, 0.5538], ["N", 0.8391, 0.5009, 0.5537], ["N", 0.0019, 0.8328, 0.5564], ["N", 0.0032, 0.3337, 0.5553], ["Ga", 0.1664, 0.6667, 0.5151], ["Ga", 0.3318, 0.9996, 0.5159], ["Ga", 0.1669, 0.1667, 0.5155], ["Ga", 0.3346, 0.5006, 0.5149], ["Ga", 0.4988, 0.8331, 0.5138], ["Ga", 0.4996, 0.3328, 0.5155], ["Ga", 0.6665, 0.6648, 0.5138], ["Ga", 0.8332, 0.0006, 0.5147], ["Ga", 0.6672, 0.1661, 0.5146], ["Ga", 0.8348, 0.5006, 0.5146], ["Ga", 0.0008, 0.8333, 0.5159], ["Ga", 0.0008, 0.334, 0.5154], ["N", 0.0, 0.5, 0.5018], ["N", 0.1667, 0.8333, 0.5018], ["N", 0.0, 0.0, 0.5018], ["N", 0.1667, 0.3333, 0.5018], ["N", 0.3333, 0.6667, 0.5018], ["N", 0.3333, 0.1667, 0.5018], ["N", 0.5, 0.5, 0.5018], ["N", 0.6667, 0.8333, 0.5018], ["N", 0.5, 0.0, 0.5018], ["N", 0.6667, 0.3333, 0.5018], ["N", 0.8333, 0.6667, 0.5018], ["N", 0.8333, 0.1667, 0.5018], ["Ga", 0.0, 0.5, 0.4623], ["Ga", 0.1667, 0.8333, 0.4623], ["Ga", 0.0, 0.0, 0.4623], ["Ga", 0.1667, 0.3333, 0.4623], ["Ga", 0.3333, 0.6667, 0.4623], ["Ga", 0.3333, 0.1667, 0.4623], ["Ga", 0.5, 0.5, 0.4623], ["Ga", 0.6667, 0.8333, 0.4623], ["Ga", 0.5, 0.0, 0.4623], ["Ga", 0.6667, 0.3333, 0.4623], ["Ga", 0.8333, 0.6667, 0.4623], ["Ga", 0.8333, 0.1667, 0.4623], ["N", 0.1667, 0.6667, 0.4493], ["N", 0.3333, 1.0, 0.4493], ["N", 0.1667, 0.1667, 0.4493], ["N", 0.3333, 0.5, 0.4493], ["N", 0.5, 0.8333, 0.4493], ["N", 0.5, 0.3333, 0.4493], ["N", 0.6667, 0.6667, 0.4493], ["N", 0.8333, 1.0, 0.4493], ["N", 0.6667, 0.1667, 0.4493], ["N", 0.8333, 0.5, 0.4493], ["N", 0.0, 0.8333, 0.4493], ["N", 1.0, 0.3333, 0.4493], ["Ga", 0.1667, 0.6667, 0.4097], ["Ga", 0.3333, 1.0, 0.4097], ["Ga", 0.1667, 0.1667, 0.4097], ["Ga", 0.3333, 0.5, 0.4097], ["Ga", 0.5, 0.8333, 0.4097], ["Ga", 0.5, 0.3333, 0.4097], ["Ga", 0.6667, 0.6667, 0.4097], ["Ga", 0.8333, 1.0, 0.4097], ["Ga", 0.6667, 0.1667, 0.4097], ["Ga", 0.8333, 0.5, 0.4097], ["Ga", 0.0, 0.8333, 0.4097], ["Ga", 1.0, 0.3333, 0.4097], ["N", 0.0, 0.5, 0.3968], ["N", 0.1667, 0.8333, 0.3968], ["N", 0.0, 0.0, 0.3968], ["N", 0.1667, 0.3333, 0.3968], ["N", 0.3333, 0.6667, 0.3968], ["N", 0.3333, 0.1667, 0.3968], ["N", 0.5, 0.5, 0.3968], ["N", 0.6667, 0.8333, 0.3968], ["N", 0.5, 0.0, 0.3968], ["N", 0.6667, 0.3333, 0.3968], ["N", 0.8333, 0.6667, 0.3968], ["N", 0.8333, 0.1667, 0.3968], ["Ga", 0.0, 0.5, 0.3572], ["Ga", 0.1667, 0.8333, 0.3572], ["Ga", 0.0, 0.0, 0.3572], ["Ga", 0.1667, 0.3333, 0.3572], ["Ga", 0.3333, 0.6667, 0.3572], ["Ga", 0.3333, 0.1667, 0.3572], ["Ga", 0.5, 0.5, 0.3572], ["Ga", 0.6667, 0.8333, 0.3572], ["Ga", 0.5, 0.0, 0.3572], ["Ga", 0.6667, 0.3333, 0.3572], ["Ga", 0.8333, 0.6667, 0.3572], ["Ga", 0.8333, 0.1667, 0.3572], ["N", 0.1667, 0.6667, 0.3443], ["N", 0.3333, 1.0, 0.3443], ["N", 0.1667, 0.1667, 0.3443], ["N", 0.3333, 0.5, 0.3443], ["N", 0.5, 0.8333, 0.3443], ["N", 0.5, 0.3333, 0.3443], ["N", 0.6667, 0.6667, 0.3443], ["N", 0.8333, 1.0, 0.3443], ["N", 0.6667, 0.1667, 0.3443], ["N", 0.8333, 0.5, 0.3443], ["N", 0.0, 0.8333, 0.3443], ["N", 1.0, 0.3333, 0.3443], ["H", 0.3333, 1.0, 0.3237], ["H", 0.1667, 0.1667, 0.3237], ["H", 0.3333, 0.5, 0.3237], ["H", 0.5, 0.8333, 0.3237], ["H", 0.6667, 0.6667, 0.3237], ["H", 0.6667, 0.1667, 0.3237], ["H", 0.8333, 0.5, 0.3237], ["H", 0.0, 0.8333, 0.3237], ["H", 1.0, 0.3333, 0.3237], ["Ga", 0.002, 0.5076, 0.0036], ["Ga", 0.1625, 0.8331, 0.9999], ["Ga", 0.0018, 0.997, 0.9975], ["Ga", 0.1722, 0.3366, 0.0048], ["Ga", 0.336, 0.6711, 0.0003], ["Ga", 0.3436, 0.1679, 0.9969], ["Ga", 0.4977, 0.504, 0.9971], ["Ga", 0.6608, 0.8264, 0.0], ["Ga", 0.4945, 0.9934, 0.9986], ["Ga", 0.6635, 0.3371, 0.0017], ["Ga", 0.8344, 0.6697, 0.0001], ["Ga", 0.8308, 0.1699, 0.9992], ["N", 0.169, 0.6712, 0.014], ["N", 0.3314, 0.9983, 0.0122], ["N", 0.1712, 0.1674, 0.0105], ["N", 0.3339, 0.5041, 0.0136], ["N", 0.499, 0.8329, 0.0146], ["N", 0.4977, 0.338, 0.0126], ["N", 0.6648, 0.663, 0.0129], ["N", 0.834, 0.0025, 0.01], ["N", 0.6642, 0.1657, 0.0116], ["N", 0.8333, 0.5026, 0.0146], ["N", 0.0006, 0.8363, 0.0142], ["N", 0.0003, 0.3336, 0.0119], ["Ga", 0.1683, 0.6689, 0.0529], ["Ga", 0.3331, 0.9994, 0.0517], ["Ga", 0.1678, 0.1645, 0.0518], ["Ga", 0.3357, 0.5026, 0.0529], ["Ga", 0.4997, 0.8335, 0.0529], ["Ga", 0.4989, 0.3344, 0.0519], ["Ga", 0.6661, 0.6653, 0.052], ["Ga", 0.8334, 0.9995, 0.0513], ["Ga", 0.6653, 0.1656, 0.052], ["Ga", 0.8325, 0.5012, 0.0532], ["Ga", 0.0002, 0.8332, 0.0526], ["Ga", 0.9991, 0.333, 0.0531], ["N", 0.0, 0.5, 0.0655], ["N", 0.1667, 0.8333, 0.0655], ["N", 0.0, 0.0, 0.0655], ["N", 0.1667, 0.3333, 0.0655], ["N", 0.3333, 0.6667, 0.0655], ["N", 0.3333, 0.1667, 0.0655], ["N", 0.5, 0.5, 0.0655], ["N", 0.6667, 0.8333, 0.0655], ["N", 0.5, 0.0, 0.0655], ["N", 0.6667, 0.3333, 0.0655], ["N", 0.8333, 0.6667, 0.0655], ["N", 0.8333, 0.1667, 0.0655], ["Ga", 0.0, 0.5, 0.105], ["Ga", 0.1667, 0.8333, 0.105], ["Ga", 0.0, 0.0, 0.105], ["Ga", 0.1667, 0.3333, 0.105], ["Ga", 0.3333, 0.6667, 0.105], ["Ga", 0.3333, 0.1667, 0.105], ["Ga", 0.5, 0.5, 0.105], ["Ga", 0.6667, 0.8333, 0.105], ["Ga", 0.5, 0.0, 0.105], ["Ga", 0.6667, 0.3333, 0.105], ["Ga", 0.8333, 0.6667, 0.105], ["Ga", 0.8333, 0.1667, 0.105], ["N", 0.1667, 0.6667, 0.118], ["N", 0.3333, 1.0, 0.118], ["N", 0.1667, 0.1667, 0.118], ["N", 0.3333, 0.5, 0.118], ["N", 0.5, 0.8333, 0.118], ["N", 0.5, 0.3333, 0.118], ["N", 0.6667, 0.6667, 0.118], ["N", 0.8333, 1.0, 0.118], ["N", 0.6667, 0.1667, 0.118], ["N", 0.8333, 0.5, 0.118], ["N", 0.0, 0.8333, 0.118], ["N", 1.0, 0.3333, 0.118], ["Ga", 0.1667, 0.6667, 0.1575], ["Ga", 0.3333, 1.0, 0.1575], ["Ga", 0.1667, 0.1667, 0.1575], ["Ga", 0.3333, 0.5, 0.1575], ["Ga", 0.5, 0.8333, 0.1575], ["Ga", 0.5, 0.3333, 0.1575], ["Ga", 0.6667, 0.6667, 0.1575], ["Ga", 0.8333, 1.0, 0.1575], ["Ga", 0.6667, 0.1667, 0.1575], ["Ga", 0.8333, 0.5, 0.1575], ["Ga", 0.0, 0.8333, 0.1575], ["Ga", 1.0, 0.3333, 0.1575], ["N", 0.0, 0.5, 0.1705], ["N", 0.1667, 0.8333, 0.1705], ["N", 0.0, 0.0, 0.1705], ["N", 0.1667, 0.3333, 0.1705], ["N", 0.3333, 0.6667, 0.1705], ["N", 0.3333, 0.1667, 0.1705], ["N", 0.5, 0.5, 0.1705], ["N", 0.6667, 0.8333, 0.1705], ["N", 0.5, 0.0, 0.1705], ["N", 0.6667, 0.3333, 0.1705], ["N", 0.8333, 0.6667, 0.1705], ["N", 0.8333, 0.1667, 0.1705], ["Ga", 0.0, 0.5, 0.21], ["Ga", 0.1667, 0.8333, 0.21], ["Ga", 0.0, 0.0, 0.21], ["Ga", 0.1667, 0.3333, 0.21], ["Ga", 0.3333, 0.6667, 0.21], ["Ga", 0.3333, 0.1667, 0.21], ["Ga", 0.5, 0.5, 0.21], ["Ga", 0.6667, 0.8333, 0.21], ["Ga", 0.5, 0.0, 0.21], ["Ga", 0.6667, 0.3333, 0.21], ["Ga", 0.8333, 0.6667, 0.21], ["Ga", 0.8333, 0.1667, 0.21], ["N", 0.1667, 0.6667, 0.223], ["N", 0.3333, 1.0, 0.223], ["N", 0.1667, 0.1667, 0.223], ["N", 0.3333, 0.5, 0.223], ["N", 0.5, 0.8333, 0.223], ["N", 0.5, 0.3333, 0.223], ["N", 0.6667, 0.6667, 0.223], ["N", 0.8333, 1.0, 0.223], ["N", 0.6667, 0.1667, 0.223], ["N", 0.8333, 0.5, 0.223], ["N", 0.0, 0.8333, 0.223], ["N", 1.0, 0.3333, 0.223], ["H", 0.3333, 1.0, 0.2436], ["H", 0.1667, 0.1667, 0.2436], ["H", 0.3333, 0.5, 0.2436], ["H", 0.5, 0.8333, 0.2436], ["H", 0.6667, 0.6667, 0.2436], ["H", 0.6667, 0.1667, 0.2436], ["H", 0.8333, 0.5, 0.2436], ["H", 0.0, 0.8333, 0.2436], ["H", 1.0, 0.3333, 0.2436], ["O", 0.3227, 0.6774, 0.6043], ["O", 0.5577, 0.9578, 0.8279], ["Si", 0.7207, 0.4965, 0.9083], ["Ta", 0.764, 0.4072, 0.7968], ["O", 0.0869, 0.3345, 0.8753], ["O", 0.9526, 0.7821, 0.6875], ["O", 0.6788, 0.1893, 0.6485], ["O", 0.9568, 0.1022, 0.6512], ["Ta", 0.4725, 0.522, 0.7127], ["O", 0.1158, 0.5071, 0.9179], ["O", 0.4086, 0.1756, 0.7271], ["O", 0.0181, 0.6124, 0.8845], ["O", 0.4747, 0.6615, 0.7363], ["O", 0.2071, 0.8819, 0.7128], ["O", 0.9928, 0.2368, 0.6975], ["O", 0.7258, 0.3335, 0.6006], ["O", 0.4897, 0.7087, 0.8442], ["O", 0.721, 0.9524, 0.6301], ["O", 0.323, 0.7514, 0.6982], ["O", 0.9507, 0.554, 0.795], ["Si", 0.48, 0.4854, 0.9318], ["O", 0.4268, 0.9158, 0.875], ["Si", 0.2674, 0.1839, 0.7225], ["O", 0.3942, 0.3017, 0.7889], ["Si", 0.765, 0.1465, 0.9317], ["O", 0.5409, 0.8123, 0.7885], ["O", 0.501, 0.4019, 0.6502], ["O", 0.0281, 0.5081, 0.6071], ["O", 0.6856, 0.859, 0.879], ["O", 0.3932, 0.3206, 0.9242], ["O", 0.3516, 0.0608, 0.9067], ["O", 0.8566, 0.7042, 0.9644], ["Ta", 0.5848, 0.181, 0.7349], ["Ta", 0.4785, 0.2069, 0.9272], ["O", 0.2601, 0.7998, 0.9174], ["O", 0.4322, 0.486, 0.9628], ["O", 0.9875, 0.5226, 0.9661], ["O", 0.8682, 0.0966, 0.856], ["O", 0.1056, 0.5677, 0.8365], ["O", 0.9932, 0.8098, 0.9176], ["O", 0.3468, 0.0429, 0.7788], ["O", 0.5873, 0.7465, 0.5964], ["O", 0.1711, 0.8799, 0.8741], ["O", 0.4506, 0.0053, 0.6789], ["Si", 0.5761, 0.825, 0.821], ["Si", 0.3339, 0.6737, 0.6717], ["O", 0.3207, 0.1798, 0.6077], ["O", 0.4787, 0.9812, 0.7301], ["Si", 0.8424, 0.1432, 0.7132], ["O", 0.0276, 0.9792, 0.9618], ["O", 0.6306, 0.2475, 0.6984], ["Si", 0.1736, 0.6511, 0.6184], ["O", 0.7748, 0.2543, 0.8146], ["O", 0.7614, 0.8331, 0.7035], ["Si", 0.6182, 0.1251, 0.6781], ["Ta", 0.4917, 0.7262, 0.8851], ["O", 0.2954, 0.6454, 0.8787], ["Si", 0.2978, 0.9093, 0.8932], ["O", 0.4119, 0.1623, 0.9636], ["O", 0.2816, 0.6418, 0.9645], ["Si", 0.994, 0.828, 0.9497], ["O", 0.6542, 0.5746, 0.6982], ["Si", 0.7386, 0.2891, 0.8447], ["O", 0.9659, 0.7048, 0.8391], ["O", 0.7766, 0.211, 0.7335], ["O", 0.2211, 0.3651, 0.6037], ["O", 0.4834, 0.572, 0.784], ["Si", 0.882, 0.0593, 0.6223], ["Si", 0.555, 0.7135, 0.7659], ["O", 0.627, 0.1549, 0.9269], ["Si", 0.829, 0.883, 0.7339], ["O", 0.7373, 0.7018, 0.6537], ["O", 0.3135, 0.3381, 0.7111], ["Si", 0.2762, 0.1463, 0.7798], ["O", 0.7326, 0.0046, 0.9465], ["O", 0.1578, 0.7812, 0.6074], ["Ta", 0.1593, 0.65, 0.941], ["Si", 0.0425, 0.2535, 0.6657], ["O", 0.7196, 0.0687, 0.6899], ["Si", 0.5686, 0.8759, 0.9484], ["O", 0.9577, 0.9995, 0.6037], ["O", 0.5037, 0.4763, 0.6055], ["O", 0.6013, 0.1653, 0.8585], ["O", 0.7813, 0.6118, 0.8851], ["O", 0.7197, 0.4185, 0.8347], ["O", 0.2017, 0.6336, 0.6506], ["Si", 0.0695, 0.8971, 0.709], ["O", 0.4688, 0.7792, 0.6541], ["O", 0.5085, 0.9776, 0.6027], ["Ta", 0.9695, 0.7598, 0.8768], ["O", 0.7401, 0.8718, 0.8261], ["O", 0.8451, 0.4758, 0.9229], ["Si", 0.839, 0.4103, 0.9518], ["O", 0.3768, 0.5641, 0.6839], ["O", 0.1472, 0.066, 0.7025], ["O", 0.9699, 0.8696, 0.7356], ["O", 0.6492, 0.2847, 0.7675], ["O", 0.783, 0.6241, 0.6022], ["O", 0.8666, 0.3314, 0.8661], ["Ta", 0.11, 0.5216, 0.8739], ["Si", 0.5141, 0.4484, 0.7768], ["Ta", 0.8326, 0.3403, 0.6306], ["O", 0.5092, 0.8224, 0.9185], ["O", 0.694, 0.373, 0.9657], ["O", 0.9798, 0.3468, 0.6524], ["O", 0.8685, 0.1869, 0.6063], ["O", 0.72, 0.7888, 0.7573], ["O", 0.204, 0.304, 0.6572], ["Si", 0.9228, 0.2245, 0.8763], ["O", 0.6654, 0.502, 0.7902], ["Si", 0.4855, 0.0145, 0.8478], ["O", 0.1246, 0.8019, 0.9623], ["Ta", 0.5357, 0.8439, 0.6194], ["O", 0.6466, 0.5425, 0.9313], ["Si", 0.8063, 0.9288, 0.8559], ["Ta", 0.6748, 0.5384, 0.6324], ["Ta", 0.3321, 0.3281, 0.6271], ["O", 0.9272, 0.8979, 0.8646], ["O", 0.4634, 0.5714, 0.9058], ["O", 0.1773, 0.7971, 0.8055], ["O", 0.1723, 0.051, 0.8046], ["Si", 0.3633, 0.9089, 0.7054], ["O", 0.1997, 0.1567, 0.7529], ["O", 0.4805, 0.9368, 0.9638], ["Si", 0.7818, 0.7225, 0.6856], ["O", 0.3611, 0.0218, 0.8327], ["O", 0.8664, 0.1759, 0.9066], ["O", 0.6059, 0.3408, 0.8999], ["Si", 0.0505, 0.6576, 0.8195], ["O", 0.7961, 0.4762, 0.6465], ["O", 0.5246, 0.4507, 0.7441], ["O", 0.5887, 0.7663, 0.9665], ["O", 0.8526, 0.2656, 0.9559], ["Si", 0.2593, 0.9648, 0.8068], ["O", 0.8655, 0.0425, 0.7339]]}, "definitions": "The barrier for holes is the channel's valence edge less the insulator's, and that for electrons is the insulator's conduction edge less the channel's. By our own rule, the glass's valence edge passes over one filled level for every 20 anions, which in oxides usually puts it 0.2 to 0.7 eV under the highest, and with nitrogen can put it further. Its conduction edge passes over up to as many empty levels that are spread over fewer than ten atoms.", "run_times": ["r²SCAN and HSE06 on the channel's crystal (4 atoms): 11 s on 16 vCPUs (Intel Xeon).", "melt, quench and vibrations of the glass with PET-MAD, 6 runs (107 atoms): 2,480 to 3,565 s each on 4 vCPUs (AMD EPYC).", "r²SCAN relaxation of the glass in the DFT code, 6 runs (107 atoms): 156 to 542 s each on 16 vCPUs (Intel Xeon).", "levels of the glass in the DFT code, once with HSE06 and twice with dielectric-dependent PBE0, 6 runs (107 atoms): 221 to 719 s each on 16 vCPUs (AMD EPYC, Intel Xeon).", "melt and quench of the insulator on the channel with PET-MAD, 10 runs (303 atoms): 1,310 to 4,990 s each on 16 vCPUs (AMD EPYC).", "r²SCAN relaxation of the stack in the DFT code, 10 runs (393 atoms): 398 to 1,501 s each on 16 vCPUs (AMD EPYC, Intel Xeon)."]}